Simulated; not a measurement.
{"defect": "a vacancy of Ga", "place": "3.9 Å into the Al₀.₂₅Ga₀.₇₅N from interface 2, the N face, (000-1), of Al₀.₂₅Ga₀.₇₅N under Si₃N₄", "stack": "Si₃N₄ on the polar faces of Al₀.₂₅Ga₀.₇₅N", "series": ["the Ga vacancy in a stack of Si₃N₄ on the polar faces of Al₀.₂₅Ga₀.₇₅N, by its depth at interface 2, the N face, (000-1), of Al₀.₂₅Ga₀.₇₅N under Si₃N₄"], "model": "The clean cell has 292 atoms and is 11.5 × 11.5 Å in the plane. It repeats 12 Å of Al₀.₂₅Ga₀.₇₅N and 11 Å of amorphous Si₃N₄, with no vacuum. In the plane the Al₀.₂₅Ga₀.₇₅N has r²SCAN's lattice constant of GaN (a = 3.184 Å). About a quarter of each plane's cations are Al, at random, but its band edges are an ordered alloy's. The film is one small network of about 3.0 g/cm³, which stands in for the glass. 10% of its atoms are H, which its band edges and permittivity leave out. Interface 1 has ten Ga–N and three Al–N bonds to the film. Interface 2 has seven N–Si bonds to the film, with three threefold N atoms left unbonded to it. Both faces' bonding was chosen by counting electrons, to fill every bond and to offset the crystal's polarisation. In r²SCAN the highest filled level, which lies mostly on N in the film, is 0.5 eV over the channel's valence edge. The cell has one twofold N atom, five fourfold N atoms and one fivefold Si atom. The cell has the bonds of a model of Si₃N₄ on the polar faces of GaN. That is one of 48 networks that were annealed by switching bonds under a model of springs, with 21 H atoms on chosen sorts of site. The learned potential PET-MAD relaxed the lowest, and r²SCAN chose among eight for a low energy, a clean gap, a small field in the channel and a usual density. The cell was aged until 47 anneals and pushes with PET-MAD proposed nothing that r²SCAN put 0.01 eV lower. r²SCAN then relaxed its atoms and its period. A real interface has many local structures, and this is only one.", "method": "Plane-wave PAW DFT in our DFT code, with waves that fade out about a cutoff of 510 eV and end at 561, the one k-point (¼, ¼, ¼) and 0.01 eV of Gaussian smearing. The meta-GGA r²SCAN and the screened hybrid HSE06 each relaxed all the atoms, at a fixed lattice. The learned potential PET-MAD, which knows no charge, relaxed 86 starts near this site and proposed 32 forms. Rough neutral single points, and then the relaxed states' orbitals, suggested which charges could be stable with the Fermi level between about 0.0 and 4.0 eV on HSE06's scale below. No charge past ±4 was tried, nor past ±2 in a cell that differs from the clean one only by an O atom or an added H. r²SCAN relaxed the likeliest forms, and some that were built by rule, with the charge +4, +3, +2, +1, 0, −1, −2 or −3. In each charge that it held, it also relaxed any new form among the lowest two that another learned potential found from those forms and 32 or more distortions. That search had two rounds, whose starts and forms are counted together, repeats included. The second had more and other distortions, and handed up to twice as many forms to r²SCAN. HSE06 relaxed the lowest of them and further starts, with the charge +4, +3, +2, +1, 0, −1, −2 or −3. Each charge's lowest state was then solved again, in every functional, with a free spin and a search for lower electronic states. A charge counts only if it stays at the defect. Its periodic images are removed by this study's own solution of Komsa and Pasquarello's model, with a Gaussian charge and a fitted dipole between layers of calculated permittivity, lined up at the far atoms. As a check, HSE06 relaxed each state again in a cell of twice the area, without that search. A layer's band edges are calculated apart, in the same functional on a k-mesh, and lined up by the potential at its inner atoms. They are the bulk material's, and lack a thin layer's confinement, though a monolayer's are those of the lone sheet. A crystal's have r²SCAN's shift from spin–orbit coupling, which nothing else has, and a glass's lie in the tails of its bands. No energy has vibrations or temperature.", "known_errors": "Against 10 measured levels of dangling bonds at Si and SiC under SiO₂, HSE06 was 0.58 eV off on average (28% of the gap). That failed our check, as it did no better between like cases than predicting no change. On Si its +1/0 levels were on average 0.31 eV too low (28%), and its 0/−1 levels 0.13 eV too high (12%). On SiC those of a C adatom over a second-layer C, which may not be the measured centre, were 2.01 eV too high (62%). On the hollow site, which was tried afterwards, its +1/0 level was 0.43 eV too low (13%), and its 0/−1 level 0.92 eV too high (28%). Against 46 measured levels of main-group defects in bulk crystals, placed in the middle of such stacks' channels, HSE06 gave a value for 43, and was 0.13 eV off on average (7% of the gap). That missed our marks, but beat predicting no change between like cases. Against 24 measured levels of transition metals placed likewise, HSE06 was 0.18 eV off on average (13% of the gap). That passed our check. Against 9 measured levels in insulators, which are less surely assigned, HSE06 gave a value for 7, and was 0.54 eV off on average (8% of the insulator's calculated gap), mostly too low. That missed our marks, but beat predicting no change between like cases. Against 36 measured valence offsets at insulators, HSE06 was 0.73 eV off on average (36% of their size), mostly too low. That missed our marks, but beat predicting no change between like cases. HSE06's isotropic hyperfine couplings were a median of 22% from 9 measured ones. That missed our marks, but beat predicting no change between like cases. This stack's HSE06 barrier for holes from Al₀.₂₅Ga₀.₇₅N into amorphous Si₃N₄, at its (0001) face, is 0.83 eV (19% of the latter layer's calculated gap) under one laboratory's measurement. This stack's HSE06 barrier for electrons from Al₀.₂₅Ga₀.₇₅N into amorphous Si₃N₄, at its (0001) face, is 0.70 eV (94%) over one laboratory's measurement. At the nitride's K centre (a dangling bond on Si with three N behind it), HSE06 had the neutral's spin on that Si, as measured, at 6 of 6 sites, and the measured negative U at 2 of 6 sites (with no value at 1). The mean of its two levels was 1.22 eV too low (27% of the gap). This is no independent check. A 4×4 k-mesh moved r²SCAN's formation energies of seven defects by up to 0.03 eV (about 1%) in a stack on Si that is 12 Å wide, and a Si vacancy's by 0.18 eV (about 5%) in one of 11 Å. The search for forms had one round unless the method says two, and it can miss a lower one, above all in a glass. After one round, a harder search put some charge over 0.1 eV lower in r²SCAN in 18 of 70 random defects, by 0.55 eV on average (19% of those formation energies) and up to 1.3. After two, a third round did so in 8 of 50 others, by 0.47 eV on average (23% of those formation energies) and up to 1.0. A state with fewer than two unpaired electrons had our DFT code's light search for lower electronic states, and its standard one lowered none of 180 such states. In 139 defects, VASP's r²SCAN levels on the same structures differed by 0.02 eV on average (0.8% of the first layer's HSE06 gap).", "notes": ["In r²SCAN charge −1 lies 0.32 eV lower, by its relaxation alone, once the defect has moved to a site nearby, which isn't counted here.", "In HSE06's charge +4, +3 and +2 a neighbouring N has moved into the vacant site and left its own, which makes another defect. So a level between such a charge and another joins two different defects.", "In HSE06's charge −2 and −3 a neighbouring Ga has moved into the vacant site and left its own, which makes another defect. So a level between such a charge and another joins two different defects.", "A cell of twice the area moves HSE06's energy of charge −3 by +0.17 eV, so the values aren't converged to better than that.", "In HSE06 the valence band of amorphous Si₃N₄ reaches into the gap of Al₀.₂₅Ga₀.₇₅N, to 0.43 eV, so a level or a Fermi level under that lies in that band."], "conventions": "Edges, levels and orbitals count from each functional's own valence edge of Al₀.₂₅Ga₀.₇₅N, where that layer comes nearest to the defect. A formation energy has the Fermi level there, and exchanges atoms with α-Ga. A solid element has its r²SCAN structure, a dense k-mesh, and no spin unless it's Cr, Mn, Fe, Co or Ni. A hybrid's energy for a metal is a doubtful zero, as the program often warned there of an unstable state, and its search lowered Co and Ni by 0.1 to 0.3 eV an atom. Atoms keep their numbers in the clean stack. The near atoms' places count from the defect's centre, with z across the layers. Each is at its periodic image nearest that, so a bond may cross the cell's edge. An IAO charge is an atom's charge in our DFT code's intrinsic atomic orbitals. A distortion includes any shift of whole layers against each other, which so small a cell can exaggerate.", "the_site_in_the_clean_stack_in_HSE06": {"atoms": [{"atom": "Ga46", "bonds_angstrom": ["N 1.952", "N 1.970", "N 1.974", "N 1.975"], "bond_angles_degrees": [105.6, 107.7, 108.9, 110.0, 111.2, 113.1], "iao_charge": 0.86}], "distances_between_its_neighbours_angstrom": [3.13, 3.18, 3.21, 3.21, 3.24, 3.29]}, "band_edges_eV": {"HSE06": {"Al₀.₂₅Ga₀.₇₅N": {"valence": 0.0, "conduction": 3.72}, "amorphous Si₃N₄": {"valence": 0.43, "conduction": 4.87}}, "HISS": {"Al₀.₂₅Ga₀.₇₅N": {"valence": 0.0, "conduction": 4.6}, "amorphous Si₃N₄": {"valence": 0.39, "conduction": 5.66}}, "TASK": {"Al₀.₂₅Ga₀.₇₅N": {"valence": 0.0, "conduction": 3.68}, "amorphous Si₃N₄": {"valence": 0.5, "conduction": 5.01}}, "r²SCAN": {"Al₀.₂₅Ga₀.₇₅N": {"valence": 0.0, "conduction": 2.9}, "amorphous Si₃N₄": {"valence": 0.52, "conduction": 4.07}}, "G₀W₀ from HSE06, in the bulk crystal, on HSE06's scale, with no like correction to the defect's levels": {"known_error": "G₀W₀'s edges aren't shown to be better than the hybrids'. It has no vertex terms or vibrations, its gap of Si is 1.41 eV, or 26% over the 1.12 measured at room temperature, and a start from r²SCAN made seven crystals' gaps 6 to 15% narrower.", "Al₀.₂₅Ga₀.₇₅N": {"valence": -0.83, "conduction": 3.66}}}, "lowest held charges as the Fermi level rises through the gap of Al₀.₂₅Ga₀.₇₅N": {"HSE06": ["+4", "+3", "+1", "0", "−1", "−2", "−3"], "HISS": ["+4", "+3", "+1", "0", "−1", "−2", "−3"], "TASK": ["+3", "+1", "0", "−1", "−2", "−3"], "r²SCAN": ["+3", "+1", "0", "−1", "−2", "−3"]}, "charge_transition_levels": [{"charges": "+4/+3", "eV": {"HSE06": 0.28, "HISS": 0.67, "TASK": -0.04}, "against Al₀.₂₅Ga₀.₇₅N": {"in the gap": ["HSE06", "HISS"], "under the valence edge": ["TASK"]}, "in_HSE06": {"both_charges_can_be_the_lowest": true, "mass_weighted_distortion_angstrom_root_u": 1.9, "from the edges of Al₀.₂₅Ga₀.₇₅N, eV": {"over_valence": 0.28, "under_conduction": 3.44}, "from the edges of amorphous Si₃N₄, eV": {"over_valence": -0.15, "under_conduction": 4.6}, "at the fixed atoms of charge +4": {"vertical_level_eV": 1.08}, "eV in a cell of twice the area": 0.33}}, {"charges": "+3/+2", "eV": {"HSE06": 1.21, "HISS": 1.54, "TASK": 0.69, "r²SCAN": 0.6}, "against Al₀.₂₅Ga₀.₇₅N": {"in the gap": ["HSE06", "HISS", "TASK", "r²SCAN"]}, "in_HSE06": {"both_charges_can_be_the_lowest": false, "mass_weighted_distortion_angstrom_root_u": 4.1, "note": "The two charges differ in their bonds, so the distortion and any relaxation energy include that rebonding, which may have a barrier.", "from the edges of Al₀.₂₅Ga₀.₇₅N, eV": {"over_valence": 1.21, "under_conduction": 2.51}, "from the edges of amorphous Si₃N₄, eV": {"over_valence": 0.78, "under_conduction": 3.67}, "at the fixed atoms of charge +3": {"vertical_level_eV": 2.32, "relaxation_energy_eV": 1.12}, "at the fixed atoms of charge +2": {"vertical_level_eV": 0.41}, "eV in a cell of twice the area": 1.19}}, {"charges": "+3/+1", "eV": {"HSE06": 1.02, "HISS": 1.12, "TASK": 0.23, "r²SCAN": 0.16}, "against Al₀.₂₅Ga₀.₇₅N": {"in the gap": ["HSE06", "HISS", "TASK", "r²SCAN"]}, "in_HSE06": {"both_charges_can_be_the_lowest": true, "mass_weighted_distortion_angstrom_root_u": 12.4, "note": "The two charges differ in their bonds, so the distortion and any relaxation energy include that rebonding, which may have a barrier.", "from the edges of Al₀.₂₅Ga₀.₇₅N, eV": {"over_valence": 1.02, "under_conduction": 2.71}, "from the edges of amorphous Si₃N₄, eV": {"over_valence": 0.59, "under_conduction": 3.86}, "eV in a cell of twice the area": 0.95}}, {"charges": "+2/+1", "eV": {"HSE06": 0.82, "HISS": 0.7, "TASK": -0.23, "r²SCAN": -0.28}, "against Al₀.₂₅Ga₀.₇₅N": {"in the gap": ["HSE06", "HISS"], "under the valence edge": ["TASK", "r²SCAN"]}, "in_HSE06": {"both_charges_can_be_the_lowest": false, "mass_weighted_distortion_angstrom_root_u": 11.9, "note": "The two charges differ in their bonds, so the distortion and any relaxation energy include that rebonding, which may have a barrier.", "from the edges of Al₀.₂₅Ga₀.₇₅N, eV": {"over_valence": 0.82, "under_conduction": 2.9}, "from the edges of amorphous Si₃N₄, eV": {"over_valence": 0.39, "under_conduction": 4.05}, "at the fixed atoms of charge +2": {"vertical_level_eV": 2.96, "relaxation_energy_eV": 2.14}, "eV in a cell of twice the area": 0.72}}, {"charges": "+1/0", "eV": {"HSE06": 1.12, "HISS": 1.53, "TASK": 0.56, "r²SCAN": 0.61}, "against Al₀.₂₅Ga₀.₇₅N": {"in the gap": ["HSE06", "HISS", "TASK", "r²SCAN"]}, "in_HSE06": {"both_charges_can_be_the_lowest": true, "mass_weighted_distortion_angstrom_root_u": 2.0, "from the edges of Al₀.₂₅Ga₀.₇₅N, eV": {"over_valence": 1.12, "under_conduction": 2.6}, "from the edges of amorphous Si₃N₄, eV": {"over_valence": 0.69, "under_conduction": 3.75}, "at the fixed atoms of charge +1": {"vertical_level_eV": 1.68, "relaxation_energy_eV": 0.56}, "at the fixed atoms of charge 0": {"vertical_level_eV": 0.58, "relaxation_energy_eV": 0.54}, "eV in a cell of twice the area": 1.12}}, {"charges": "0/−1", "eV": {"HSE06": 1.71, "HISS": 2.15, "TASK": 1.17, "r²SCAN": 1.23}, "against Al₀.₂₅Ga₀.₇₅N": {"in the gap": ["HSE06", "HISS", "TASK", "r²SCAN"]}, "in_HSE06": {"both_charges_can_be_the_lowest": true, "mass_weighted_distortion_angstrom_root_u": 1.6, "from the edges of Al₀.₂₅Ga₀.₇₅N, eV": {"over_valence": 1.71, "under_conduction": 2.01}, "from the edges of amorphous Si₃N₄, eV": {"over_valence": 1.28, "under_conduction": 3.16}, "at the fixed atoms of charge 0": {"vertical_level_eV": 2.41, "relaxation_energy_eV": 0.7}, "at the fixed atoms of charge −1": {"vertical_level_eV": 1.1, "relaxation_energy_eV": 0.61}, "eV in a cell of twice the area": 1.74}}, {"charges": "−1/−2", "eV": {"HSE06": 1.91, "HISS": 2.41, "TASK": 1.4, "r²SCAN": 1.48}, "against Al₀.₂₅Ga₀.₇₅N": {"in the gap": ["HSE06", "HISS", "TASK", "r²SCAN"]}, "in_HSE06": {"both_charges_can_be_the_lowest": true, "mass_weighted_distortion_angstrom_root_u": 20.6, "note": "The two charges differ in their bonds, so the distortion and any relaxation energy include that rebonding, which may have a barrier.", "from the edges of Al₀.₂₅Ga₀.₇₅N, eV": {"over_valence": 1.91, "under_conduction": 1.81}, "from the edges of amorphous Si₃N₄, eV": {"over_valence": 1.48, "under_conduction": 2.97}, "at the fixed atoms of charge −1": {"vertical_level_eV": 2.84, "relaxation_energy_eV": 0.93}, "at the fixed atoms of charge −2": {"vertical_level_eV": 1.35, "relaxation_energy_eV": 0.56}, "eV in a cell of twice the area": 1.97}}, {"charges": "−2/−3", "eV": {"HSE06": 2.61, "HISS": 3.08, "TASK": 2.17, "r²SCAN": 2.11}, "against Al₀.₂₅Ga₀.₇₅N": {"in the gap": ["HSE06", "HISS", "TASK", "r²SCAN"]}, "in_HSE06": {"both_charges_can_be_the_lowest": true, "mass_weighted_distortion_angstrom_root_u": 2.3, "from the edges of Al₀.₂₅Ga₀.₇₅N, eV": {"over_valence": 2.61, "under_conduction": 1.11}, "from the edges of amorphous Si₃N₄, eV": {"over_valence": 2.18, "under_conduction": 2.27}, "at the fixed atoms of charge −2": {"vertical_level_eV": 3.37, "relaxation_energy_eV": 0.76}, "at the fixed atoms of charge −3": {"vertical_level_eV": 1.92, "relaxation_energy_eV": 0.69}, "eV in a cell of twice the area": 2.71}}], "U = E(q+1) + E(q−1) − 2E(q), in eV, by q": {"+3": {"HSE06": 0.93, "HISS": 0.86, "TASK": 0.73}, "+2": {"HSE06": -0.38, "HISS": -0.83, "TASK": -0.92, "r²SCAN": -0.88}, "+1": {"HSE06": 0.3, "HISS": 0.82, "TASK": 0.79, "r²SCAN": 0.89}, "0": {"HSE06": 0.59, "HISS": 0.63, "TASK": 0.61, "r²SCAN": 0.61}, "−1": {"HSE06": 0.2, "HISS": 0.26, "TASK": 0.23, "r²SCAN": 0.25}, "−2": {"HSE06": 0.7, "HISS": 0.66, "TASK": 0.77, "r²SCAN": 0.64}}, "charge_states": [{"charge": "+4", "formation_energy_eV": {"HSE06": 4.11, "HISS": 3.19}, "in_HSE06": {"net_spin_moment_mu_B": 1, "atoms": [{"atom": "N32", "bonds_angstrom": {"N31": 1.394, "Ga57": 2.036, "Ga49": 2.06, "Ga17": 2.072}, "bond_angles_degrees": [98.0, 103.0, 104.2, 110.2, 115.3, 124.5], "iao_charge": -0.52, "iao_charge_in_the_clean_stack": -0.87}, {"atom": "N37", "bonds_angstrom": {"Al51": 1.874, "Al22": 1.892, "Ga60": 1.91}, "bond_angles_degrees": [112.5, 119.8, 121.0], "iao_charge": -0.7, "iao_charge_in_the_clean_stack": -0.98}, {"atom": "N61", "bonds_angstrom": {"N31": 1.258, "Ga77": 2.017, "Ga76": 2.133}, "bond_angles_degrees": [108.7, 117.4, 118.6], "iao_charge": -0.35, "iao_charge_in_the_clean_stack": -0.85}, {"atom": "N31", "bonds_angstrom": {"N61": 1.258, "N32": 1.394}, "bond_angles_degrees": [119.6], "iao_charge": 0.08, "iao_charge_in_the_clean_stack": -0.91}, {"atom": "Al16", "bonds_angstrom": {"N1": 1.749, "N9": 1.915, "N2": 1.93, "N274": 2.225}, "bond_angles_degrees": [76.1, 104.1, 108.3, 115.6, 117.5, 128.8], "iao_charge": 1.07, "iao_charge_in_the_clean_stack": 1.05}, {"atom": "Ga47", "bonds_angstrom": {"N33": 1.848, "N62": 1.869, "N43": 1.887}, "bond_angles_degrees": [115.9, 117.4, 118.8], "iao_charge": 0.92, "iao_charge_in_the_clean_stack": 0.85}, {"atom": "Ga54", "bonds_angstrom": {"N40": 1.868, "N45": 1.869, "N69": 1.878}, "bond_angles_degrees": [115.4, 119.0, 119.5], "iao_charge": 0.89, "iao_charge_in_the_clean_stack": 0.83}, {"atom": "Ga82", "bonds_angstrom": {"N97": 1.877, "N66": 1.888, "N75": 1.892}, "bond_angles_degrees": [117.0, 117.8, 118.5], "iao_charge": 0.91, "iao_charge_in_the_clean_stack": 0.85}], "distances_across_the_defect_angstrom": {"N61–N31": 1.26, "N32–N31": 1.39, "N32–N61": 2.29, "N37–N31": 3.04, "N32–N37": 3.43, "N37–N61": 3.52}, "new_bonds_angstrom": {"Al16–N274": 2.22, "N31–N32": 1.39, "N31–N61": 1.26}, "broken_bonds_angstrom": {"Al16–N31": 4.07, "N31–Ga47": 3.13, "N31–Ga54": 3.76, "N61–Ga82": 2.85}, "largest_move_of_a_host_atom_angstrom": {"within 5 Å": 2.14, "beyond": 0.5}, "hirshfeld_spins": {"N37": 0.72}, "hyperfine_couplings_MHz": [{"atom": "N37", "isotope": "N-14", "isotropic": 28.2, "principal_values": [-10.1, -9.5, 104.1]}, {"atom": "Al51", "isotope": "Al-27", "isotropic": -32.4, "principal_values": [-34.7, -33.4, -29.0]}, {"atom": "Al22", "isotope": "Al-27", "isotropic": -26.2, "principal_values": [-27.2, -26.5, -24.8]}, {"atom": "N1", "isotope": "N-14", "isotropic": 6.7, "principal_values": [3.5, 3.6, 12.9]}], "localised_orbitals": [{"eV": 0.88, "spin": "down", "filling": 0.0, "share_on_the_near_atoms": 0.83, "largest_shares": {"N37": 0.64}}, {"eV": 1.68, "spin": "up", "filling": 0.0, "share_on_the_near_atoms": 0.81, "largest_shares": {"N31": 0.31, "N61": 0.21, "N32": 0.07, "Ga82": 0.06}}, {"eV": 1.71, "spin": "down", "filling": 0.0, "share_on_the_near_atoms": 0.8, "largest_shares": {"N31": 0.3, "N61": 0.2, "Ga82": 0.06, "N32": 0.06}}], "included_correction_for_periodic_images_eV": 1.63, "near_atoms_angstrom": {"N31": [0.43, 0.56, 0.33], "N61": [0.34, 0.38, 1.57], "N32": [1.68, 0.5, -0.29], "N37": [-0.43, -2.17, -0.73], "N1": [-0.08, -0.09, -2.74], "Ga17": [1.64, 0.43, -2.36], "Ga60": [-2.19, -2.28, -0.01], "Ga76": [-1.27, 1.35, 2.59], "Al22": [-0.42, -1.83, -2.59], "Ga57": [3.14, -0.83, 0.19], "Al51": [0.97, -3.12, 0.08], "Ga49": [2.29, 2.42, 0.14], "Ga54": [-3.33, 0.69, 0.09], "Ga77": [2.01, 0.56, 2.69], "Ga82": [-0.44, -2.09, 2.75], "Ga47": [-0.77, 3.45, 0.17], "N69": [-2.99, 0.77, 1.93], "N75": [-2.14, -2.26, 1.93], "N45": [-3.46, -0.98, -0.75], "Al16": [-1.09, 1.18, -3.4], "N33": [0.93, 3.62, -0.54], "N66": [0.98, -3.08, 1.98], "N62": [-0.86, 3.14, 2.01], "N2": [-0.98, 3.09, -3.12], "N9": [-2.93, 0.72, -3.65], "N40": [-4.3, 2.07, -0.72], "N97": [-0.35, -1.74, 4.59], "N43": [-2.18, 4.41, -0.63], "N274": [0.04, 1.91, -5.17]}}, "change of HSE06's formation energy in a cell of twice the area, eV": 0.07}, {"charge": "+3", "formation_energy_eV": {"HSE06": 4.39, "HISS": 3.86, "r²SCAN": 6.25}, "in_HSE06": {"net_spin_moment_mu_B": 0, "atoms": [{"atom": "N32", "bonds_angstrom": {"N31": 1.396, "Ga57": 2.036, "Ga49": 2.044, "Ga17": 2.078}, "bond_angles_degrees": [97.9, 102.8, 104.1, 110.6, 115.2, 124.5], "iao_charge": -0.52, "iao_charge_in_the_clean_stack": -0.87}, {"atom": "N37", "bonds_angstrom": {"Al51": 1.791, "Al22": 1.811, "Ga60": 1.833}, "bond_angles_degrees": [109.3, 117.5, 118.3], "iao_charge": -1.08, "iao_charge_in_the_clean_stack": -0.98}, {"atom": "N61", "bonds_angstrom": {"N31": 1.259, "Ga77": 2.007, "Ga76": 2.104}, "bond_angles_degrees": [109.6, 117.0, 118.5], "iao_charge": -0.36, "iao_charge_in_the_clean_stack": -0.85}, {"atom": "N31", "bonds_angstrom": {"N61": 1.259, "N32": 1.396}, "bond_angles_degrees": [119.4], "iao_charge": 0.1, "iao_charge_in_the_clean_stack": -0.91}, {"atom": "Al16", "bonds_angstrom": {"N1": 1.731, "N9": 1.914, "N2": 1.931, "N274": 2.281}, "bond_angles_degrees": [75.1, 100.6, 108.6, 116.7, 117.6, 129.9], "iao_charge": 1.06, "iao_charge_in_the_clean_stack": 1.05}, {"atom": "Ga47", "bonds_angstrom": {"N33": 1.848, "N62": 1.873, "N43": 1.884}, "bond_angles_degrees": [115.7, 117.0, 119.4], "iao_charge": 0.91, "iao_charge_in_the_clean_stack": 0.85}, {"atom": "Ga54", "bonds_angstrom": {"N45": 1.861, "N40": 1.874, "N69": 1.882}, "bond_angles_degrees": [115.7, 118.2, 119.6], "iao_charge": 0.89, "iao_charge_in_the_clean_stack": 0.83}, {"atom": "Ga82", "bonds_angstrom": {"N66": 1.883, "N75": 1.887, "N97": 1.895}, "bond_angles_degrees": [116.7, 116.9, 118.5], "iao_charge": 0.91, "iao_charge_in_the_clean_stack": 0.85}], "distances_across_the_defect_angstrom": {"N61–N31": 1.26, "N32–N31": 1.4, "N32–N61": 2.29, "N37–N31": 2.89, "N32–N37": 3.29, "N37–N61": 3.36}, "new_bonds_angstrom": {"Al16–N274": 2.28, "N31–N32": 1.4, "N31–N61": 1.26}, "broken_bonds_angstrom": {"Al16–N31": 4.06, "N31–Ga47": 3.11, "N31–Ga54": 3.75, "N61–Ga82": 2.84}, "largest_move_of_a_host_atom_angstrom": {"within 5 Å": 2.13, "beyond": 0.47}, "localised_orbitals": [{"eV": -0.15, "spin": "both", "filling": 1.0, "share_on_the_near_atoms": 0.51, "largest_shares": {"N37": 0.36, "N1": 0.08, "N5": 0.06}}, {"eV": 2.1, "spin": "both", "filling": 0.0, "share_on_the_near_atoms": 0.8, "largest_shares": {"N31": 0.3, "N61": 0.2, "Ga82": 0.07, "N32": 0.06}}, {"eV": 2.59, "spin": "both", "filling": 0.0, "share_on_the_near_atoms": 0.6, "largest_shares": {"Ga54": 0.22, "Ga47": 0.16, "N31": 0.08, "N40": 0.06}}], "included_correction_for_periodic_images_eV": 0.86, "near_atoms_angstrom": {"N31": [0.42, 0.57, 0.34], "N61": [0.33, 0.39, 1.58], "N32": [1.67, 0.5, -0.28], "N37": [-0.39, -2.04, -0.62], "N1": [-0.06, -0.08, -2.84], "Ga17": [1.62, 0.43, -2.36], "Al22": [-0.41, -1.8, -2.41], "Ga60": [-2.11, -2.28, -0.02], "Ga76": [-1.26, 1.34, 2.57], "Al51": [0.9, -3.09, 0.06], "Ga57": [3.12, -0.84, 0.19], "Ga49": [2.28, 2.4, 0.14], "Ga54": [-3.32, 0.67, 0.08], "Ga77": [2.0, 0.55, 2.68], "Ga82": [-0.43, -2.09, 2.72], "Ga47": [-0.76, 3.44, 0.16], "N69": [-2.99, 0.76, 1.93], "N45": [-3.47, -0.99, -0.74], "N75": [-2.15, -2.27, 1.95], "Al16": [-1.1, 1.18, -3.38], "N33": [0.94, 3.61, -0.54], "N66": [0.98, -3.1, 1.98], "N62": [-0.86, 3.14, 2.01], "N2": [-0.97, 3.09, -3.13], "N9": [-2.94, 0.72, -3.64], "N40": [-4.3, 2.06, -0.71], "N97": [-0.35, -1.74, 4.57], "N43": [-2.18, 4.4, -0.62], "N274": [0.06, 1.94, -5.19]}}, "change of HSE06's formation energy in a cell of twice the area, eV": 0.12, "higher_forms_without_the_electronic_search": {"r²SCAN": [{"eV_higher": 0.21, "net_spin_moment_mu_B": 0, "new_bonds_angstrom": {"N32–N61": 1.17}, "broken_bonds_angstrom": {"Ga17–N32": 3.79, "N32–Ga49": 3.36, "N32–Ga57": 3.35}}, {"eV_higher": 0.38, "net_spin_moment_mu_B": 0, "new_bonds_angstrom": {"Al16–N274": 2.22, "N31–N37": 1.46, "N31–N61": 1.28}, "broken_bonds_angstrom": {"Al16–N31": 4.12, "N31–Ga47": 3.8, "N31–Ga54": 3.11, "N61–Ga77": 2.69}}]}}, {"charge": "+2", "formation_energy_eV": {"HSE06": 5.6, "HISS": 5.4, "r²SCAN": 6.85}, "in_HSE06": {"net_spin_moment_mu_B": 1, "atoms": [{"atom": "N32", "bonds_angstrom": {"N31": 1.444, "Ga49": 1.998, "Ga57": 2.013, "Ga17": 2.07}, "bond_angles_degrees": [100.9, 101.3, 103.2, 110.4, 114.7, 124.6], "iao_charge": -0.53, "iao_charge_in_the_clean_stack": -0.87}, {"atom": "N37", "bonds_angstrom": {"Al51": 1.792, "Al22": 1.803, "Ga60": 1.834}, "bond_angles_degrees": [110.0, 118.6, 119.2], "iao_charge": -1.08, "iao_charge_in_the_clean_stack": -0.98}, {"atom": "N61", "bonds_angstrom": {"N31": 1.418, "Ga77": 1.977, "Ga76": 2.033, "Ga82": 2.149}, "bond_angles_degrees": [100.2, 104.0, 107.0, 107.5, 110.8, 125.8], "iao_charge": -0.51, "iao_charge_in_the_clean_stack": -0.85}, {"atom": "N31", "bonds_angstrom": {"N61": 1.418, "N32": 1.444}, "bond_angles_degrees": [117.6], "iao_charge": -0.05, "iao_charge_in_the_clean_stack": -0.91}, {"atom": "Al16", "bonds_angstrom": {"N1": 1.73, "N9": 1.911, "N2": 1.927, "N274": 2.312}, "bond_angles_degrees": [74.5, 99.8, 108.9, 116.8, 117.0, 130.4], "iao_charge": 1.06, "iao_charge_in_the_clean_stack": 1.05}, {"atom": "Ga47", "bonds_angstrom": {"N33": 1.85, "N62": 1.87, "N43": 1.901}, "bond_angles_degrees": [116.1, 116.2, 117.7], "iao_charge": 0.9, "iao_charge_in_the_clean_stack": 0.85}, {"atom": "Ga54", "bonds_angstrom": {"N45": 1.866, "N69": 1.879, "N40": 1.882}, "bond_angles_degrees": [114.5, 117.7, 120.8], "iao_charge": 0.89, "iao_charge_in_the_clean_stack": 0.83}], "distances_across_the_defect_angstrom": {"N61–N31": 1.42, "N32–N31": 1.44, "N32–N61": 2.45, "N37–N31": 2.89, "N32–N37": 3.31, "N37–N61": 3.34}, "new_bonds_angstrom": {"Al16–N274": 2.31, "N31–N32": 1.44, "N31–N61": 1.42}, "broken_bonds_angstrom": {"Al16–N31": 4.07, "N31–Ga47": 3.08, "N31–Ga54": 3.65}, "largest_move_of_a_host_atom_angstrom": {"within 5 Å": 2.1, "beyond": 0.43}, "hirshfeld_spins": {"N31": 0.59, "N61": 0.09}, "hyperfine_couplings_MHz": [{"atom": "Ga82", "isotope": "Ga-69", "isotropic": 192.7, "principal_values": [178.3, 178.7, 221.3]}, {"atom": "Ga49", "isotope": "Ga-69", "isotropic": 165.0, "principal_values": [154.4, 155.9, 184.7]}, {"atom": "N31", "isotope": "N-14", "isotropic": 51.8, "principal_values": [13.1, 13.4, 128.8]}, {"atom": "N32", "isotope": "N-14", "isotropic": -0.6, "principal_values": [-4.7, -4.0, 7.0]}], "localised_orbitals": [{"eV": -0.01, "spin": "up", "filling": 1.0, "share_on_the_near_atoms": 0.44, "largest_shares": {"N37": 0.14, "N31": 0.1, "N5": 0.09, "N61": 0.07}}, {"eV": 0.23, "spin": "down", "filling": 1.0, "share_on_the_near_atoms": 0.77, "largest_shares": {"N37": 0.56}}, {"eV": 0.39, "spin": "up", "filling": 1.0, "share_on_the_near_atoms": 0.74, "largest_shares": {"N37": 0.3, "N31": 0.19, "N61": 0.06, "N32": 0.06}}, {"eV": 2.77, "spin": "down", "filling": 0.0, "share_on_the_near_atoms": 0.62, "largest_shares": {"Ga47": 0.2, "Ga54": 0.16, "N31": 0.14, "N40": 0.05}}, {"eV": 2.82, "spin": "up", "filling": 0.0, "share_on_the_near_atoms": 0.58, "largest_shares": {"Ga54": 0.22, "Ga47": 0.2, "N40": 0.06, "N31": 0.06}}, {"eV": 3.14, "spin": "down", "filling": 0.0, "share_on_the_near_atoms": 0.79, "largest_shares": {"N31": 0.4, "Ga54": 0.08, "N61": 0.06}}], "included_correction_for_periodic_images_eV": 0.38, "near_atoms_angstrom": {"N31": [0.32, 0.5, 0.39], "N32": [1.63, 0.48, -0.23], "N61": [0.24, 0.14, 1.76], "N37": [-0.4, -2.1, -0.64], "Ga17": [1.6, 0.41, -2.3], "N1": [-0.06, -0.1, -2.85], "Al22": [-0.41, -1.82, -2.42], "Ga82": [-0.33, -1.78, 2.52], "Ga60": [-2.11, -2.29, -0.02], "Ga76": [-1.21, 1.3, 2.59], "Ga57": [3.08, -0.85, 0.2], "Al51": [0.9, -3.11, 0.06], "Ga49": [2.25, 2.34, 0.15], "Ga77": [1.93, 0.54, 2.69], "Ga54": [-3.31, 0.66, 0.1], "Ga47": [-0.75, 3.38, 0.17], "N69": [-2.98, 0.78, 1.94], "N45": [-3.48, -0.99, -0.74], "Al16": [-1.11, 1.17, -3.36], "N33": [0.94, 3.6, -0.53], "N62": [-0.85, 3.13, 2.03], "N2": [-0.97, 3.08, -3.12], "N9": [-2.95, 0.72, -3.64], "N40": [-4.3, 2.05, -0.7], "N43": [-2.17, 4.37, -0.61], "N274": [0.07, 1.94, -5.2]}}, "change of HSE06's formation energy in a cell of twice the area, eV": 0.1, "higher_forms_without_the_electronic_search": {"r²SCAN": [{"eV_higher": 0.06, "net_spin_moment_mu_B": 1, "new_bonds_angstrom": {"N32–N61": 1.16}, "broken_bonds_angstrom": {"Ga17–N32": 3.34, "N32–Ga49": 3.18, "N32–Ga57": 3.14, "N61–Ga77": 2.43}}, {"eV_higher": 0.18, "net_spin_moment_mu_B": 1, "new_bonds_angstrom": {"N31–N32": 1.41, "N31–N61": 1.34}, "broken_bonds_angstrom": {"Al16–N31": 3.79, "N31–Ga47": 3.16, "N31–Ga54": 3.49}}]}}, {"charge": "+1", "formation_energy_eV": {"HSE06": 6.42, "HISS": 6.1, "r²SCAN": 6.57}, "in_HSE06": {"net_spin_moment_mu_B": 4, "atoms": [{"atom": "N32", "bonds_angstrom": {"Ga17": 1.915, "Ga57": 1.919, "Ga49": 1.931}, "bond_angles_degrees": [115.2, 116.3, 119.6], "iao_charge": -0.6, "iao_charge_in_the_clean_stack": -0.87}, {"atom": "N37", "bonds_angstrom": {"Al22": 1.87, "Al51": 1.878, "Ga60": 1.921}, "bond_angles_degrees": [113.0, 118.1, 120.5], "iao_charge": -0.75, "iao_charge_in_the_clean_stack": -0.98}, {"atom": "N61", "bonds_angstrom": {"Ga77": 1.935, "Ga82": 1.938, "Ga76": 1.939}, "bond_angles_degrees": [115.1, 115.4, 116.2], "iao_charge": -0.59, "iao_charge_in_the_clean_stack": -0.85}, {"atom": "N31", "bonds_angstrom": {"Al16": 1.87, "Ga54": 1.908, "Ga47": 1.927}, "bond_angles_degrees": [115.8, 117.1, 118.8], "iao_charge": -0.68, "iao_charge_in_the_clean_stack": -0.91}], "distances_across_the_defect_angstrom": {"N32–N61": 3.55, "N37–N61": 3.67, "N32–N37": 3.67, "N61–N31": 3.71, "N32–N31": 3.74, "N37–N31": 3.79}, "largest_move_of_a_host_atom_angstrom": {"within 5 Å": 0.32, "beyond": 0.11}, "hirshfeld_spins": {"N61": 0.75, "N32": 0.73, "N31": 0.68, "N37": 0.66}, "hyperfine_couplings_MHz": [{"atom": "N61", "isotope": "N-14", "isotropic": 8.5, "principal_values": [-1.2, -1.2, 27.8]}, {"atom": "N32", "isotope": "N-14", "isotropic": 8.3, "principal_values": [-1.3, -1.0, 27.2]}, {"atom": "N31", "isotope": "N-14", "isotropic": 7.9, "principal_values": [-1.1, -0.9, 25.7]}, {"atom": "N37", "isotope": "N-14", "isotropic": 7.4, "principal_values": [-1.4, -1.2, 24.7]}], "localised_orbitals": [{"eV": 1.48, "spin": "down", "filling": 0.0, "share_on_the_near_atoms": 0.83, "largest_shares": {"N61": 0.28, "N1": 0.21, "N32": 0.15, "N37": 0.08}}, {"eV": 1.75, "spin": "down", "filling": 0.0, "share_on_the_near_atoms": 0.83, "largest_shares": {"N37": 0.4, "N31": 0.28}}, {"eV": 1.94, "spin": "down", "filling": 0.0, "share_on_the_near_atoms": 0.83, "largest_shares": {"N32": 0.36, "N31": 0.24, "N37": 0.1}}], "included_correction_for_periodic_images_eV": 0.11, "near_atoms_angstrom": {"N32": [2.07, 0.57, -0.6], "N61": [0.03, 0.01, 2.25], "N37": [-0.44, -2.1, -0.71], "N31": [-1.55, 1.52, -0.76], "N1": [-0.07, -0.02, -2.76], "Ga17": [1.71, 0.46, -2.47], "Al22": [-0.43, -1.79, -2.55], "Ga60": [-2.21, -2.26, 0.02], "Al16": [-1.34, 1.29, -2.6], "Ga54": [-3.11, 0.77, 0.04], "Al51": [0.94, -3.1, 0.09], "Ga47": [-0.87, 3.13, 0.06], "Ga49": [2.22, 2.37, 0.1], "Ga82": [-0.42, -1.83, 2.65], "Ga57": [3.14, -0.83, 0.15], "Ga76": [-1.33, 1.33, 2.66], "Ga77": [1.84, 0.53, 2.68]}}, "change of HSE06's formation energy in a cell of twice the area, eV": -0.01, "higher_forms_without_the_electronic_search": {"r²SCAN": [{"eV_higher": 1.02, "net_spin_moment_mu_B": 0, "new_bonds_angstrom": {"N32–N61": 1.18}, "broken_bonds_angstrom": {"Ga17–N32": 3.41, "N32–Ga49": 3.14, "N32–Ga57": 3.11, "N61–Ga77": 2.41}}, {"eV_higher": 1.06, "net_spin_moment_mu_B": 0, "new_bonds_angstrom": {"N31–N32": 1.4, "N31–N61": 1.36, "Ga47–Ga54": 2.81}, "broken_bonds_angstrom": {"Al16–N31": 3.63, "N31–Ga47": 3.12, "N31–Ga54": 3.38}}, {"eV_higher": 1.11, "net_spin_moment_mu_B": 0}, {"eV_higher": 1.74, "net_spin_moment_mu_B": 0, "new_bonds_angstrom": {"N5–Al50": 2.14, "N36–N37": 1.65}, "broken_bonds_angstrom": {"N36–Al50": 3.0}}, {"eV_higher": 1.87, "net_spin_moment_mu_B": 0, "new_bonds_angstrom": {"N32–N37": 1.25}, "broken_bonds_angstrom": {"N32–Ga49": 3.48, "N37–Ga60": 3.28}}, {"eV_higher": 1.98, "net_spin_moment_mu_B": 4, "new_bonds_angstrom": {"Ga17–Ga57": 2.86, "N32–N61": 1.31}, "broken_bonds_angstrom": {"Ga17–N32": 3.39, "N32–Ga49": 3.02, "N32–Ga57": 2.99}}, {"eV_higher": 2.15, "net_spin_moment_mu_B": 0, "new_bonds_angstrom": {"N32–N61": 1.28}, "broken_bonds_angstrom": {"Ga17–N32": 3.71, "N32–Ga49": 2.57, "N32–Ga57": 2.43}}, {"eV_higher": 3.47, "net_spin_moment_mu_B": 4, "new_bonds_angstrom": {"N31–N32": 1.43, "N31–N61": 1.42}, "broken_bonds_angstrom": {"Al16–N31": 3.84, "N31–Ga47": 3.52, "N31–Ga54": 3.68}}]}}, {"charge": "0", "formation_energy_eV": {"HSE06": 7.54, "HISS": 7.63, "r²SCAN": 7.18}, "in_HSE06": {"net_spin_moment_mu_B": 3, "atoms": [{"atom": "N32", "bonds_angstrom": {"Ga57": 1.914, "Ga17": 1.919, "Ga49": 1.925}, "bond_angles_degrees": [116.1, 117.3, 119.1], "iao_charge": -0.59, "iao_charge_in_the_clean_stack": -0.87}, {"atom": "N37", "bonds_angstrom": {"Al51": 1.878, "Al22": 1.882, "Ga60": 1.92}, "bond_angles_degrees": [113.9, 118.0, 121.7], "iao_charge": -0.72, "iao_charge_in_the_clean_stack": -0.98}, {"atom": "N61", "bonds_angstrom": {"Ga77": 1.878, "Ga82": 1.88, "Ga76": 1.882}, "bond_angles_degrees": [110.8, 110.9, 111.7], "iao_charge": -0.89, "iao_charge_in_the_clean_stack": -0.85}, {"atom": "N31", "bonds_angstrom": {"Al16": 1.878, "Ga54": 1.908, "Ga47": 1.927}, "bond_angles_degrees": [115.4, 118.1, 120.2], "iao_charge": -0.66, "iao_charge_in_the_clean_stack": -0.91}], "distances_across_the_defect_angstrom": {"N32–N61": 3.39, "N37–N61": 3.54, "N61–N31": 3.58, "N32–N37": 3.7, "N32–N31": 3.77, "N37–N31": 3.84}, "largest_move_of_a_host_atom_angstrom": {"within 5 Å": 0.35, "beyond": 0.11}, "hirshfeld_spins": {"N32": 0.74, "N31": 0.71, "N37": 0.7, "N1": 0.16}, "hyperfine_couplings_MHz": [{"atom": "N32", "isotope": "N-14", "isotropic": 11.6, "principal_values": [-1.3, -1.2, 37.4]}, {"atom": "N31", "isotope": "N-14", "isotropic": 10.5, "principal_values": [-2.2, -2.0, 35.6]}, {"atom": "N37", "isotope": "N-14", "isotropic": 9.7, "principal_values": [-2.8, -2.6, 34.5]}, {"atom": "N61", "isotope": "N-14", "isotropic": 5.3, "principal_values": [3.7, 3.7, 8.6]}], "localised_orbitals": [{"eV": 0.69, "spin": "down", "filling": 1.0, "share_on_the_near_atoms": 0.7, "largest_shares": {"N61": 0.47, "N1": 0.1}}, {"eV": 2.15, "spin": "down", "filling": 0.0, "share_on_the_near_atoms": 0.84, "largest_shares": {"N37": 0.29, "N32": 0.18, "N1": 0.12, "N31": 0.09}}, {"eV": 2.25, "spin": "down", "filling": 0.0, "share_on_the_near_atoms": 0.84, "largest_shares": {"N31": 0.39, "N37": 0.27}}, {"eV": 2.38, "spin": "down", "filling": 0.0, "share_on_the_near_atoms": 0.83, "largest_shares": {"N32": 0.44, "N31": 0.18, "N37": 0.1}}], "included_correction_for_periodic_images_eV": -0.01, "near_atoms_angstrom": {"N61": [0.04, 0.01, 2.05], "N32": [2.08, 0.57, -0.6], "N37": [-0.44, -2.14, -0.72], "N31": [-1.56, 1.53, -0.77], "N1": [-0.08, -0.03, -2.83], "Ga17": [1.67, 0.45, -2.47], "Al22": [-0.43, -1.77, -2.57], "Ga82": [-0.39, -1.73, 2.61], "Ga60": [-2.2, -2.26, 0.03], "Ga76": [-1.26, 1.26, 2.62], "Al16": [-1.32, 1.27, -2.61], "Ga54": [-3.11, 0.77, 0.05], "Ga77": [1.75, 0.51, 2.64], "Ga47": [-0.87, 3.12, 0.08], "Ga49": [2.22, 2.36, 0.12], "Al51": [0.94, -3.1, 0.11], "Ga57": [3.14, -0.83, 0.17]}}, "change of HSE06's formation energy in a cell of twice the area, eV": -0.01, "higher_forms_without_the_electronic_search": {"HSE06": [{"eV_higher": 0.03, "net_spin_moment_mu_B": 1}], "r²SCAN": [{"eV_higher": 0.05, "net_spin_moment_mu_B": 1}, {"eV_higher": 1.76, "net_spin_moment_mu_B": 1, "new_bonds_angstrom": {"N31–N32": 1.46, "N31–N61": 1.45, "Ga47–Ga54": 2.81}, "broken_bonds_angstrom": {"Al16–N31": 3.56, "N31–Ga47": 2.89, "N31–Ga54": 3.31}}]}}, {"charge": "−1", "formation_energy_eV": {"HSE06": 9.25, "HISS": 9.78, "r²SCAN": 8.41}, "in_HSE06": {"net_spin_moment_mu_B": 2, "atoms": [{"atom": "N32", "bonds_angstrom": {"Ga57": 1.914, "Ga49": 1.921, "Ga17": 1.921}, "bond_angles_degrees": [116.4, 117.7, 119.3], "iao_charge": -0.59, "iao_charge_in_the_clean_stack": -0.87}, {"atom": "N37", "bonds_angstrom": {"Al51": 1.794, "Al22": 1.801, "Ga60": 1.84}, "bond_angles_degrees": [112.2, 117.0, 120.2], "iao_charge": -1.08, "iao_charge_in_the_clean_stack": -0.98}, {"atom": "N61", "bonds_angstrom": {"Ga77": 1.86, "Ga76": 1.863, "Ga82": 1.872}, "bond_angles_degrees": [112.0, 113.0, 113.2], "iao_charge": -0.9, "iao_charge_in_the_clean_stack": -0.85}, {"atom": "N31", "bonds_angstrom": {"Al16": 1.882, "Ga54": 1.909, "Ga47": 1.926}, "bond_angles_degrees": [115.4, 118.3, 120.5], "iao_charge": -0.65, "iao_charge_in_the_clean_stack": -0.91}], "distances_across_the_defect_angstrom": {"N32–N61": 3.44, "N37–N61": 3.49, "N32–N37": 3.62, "N61–N31": 3.62, "N32–N31": 3.77, "N37–N31": 3.77}, "largest_move_of_a_host_atom_angstrom": {"within 5 Å": 0.35, "beyond": 0.06}, "hirshfeld_spins": {"N32": 0.74, "N31": 0.71}, "hyperfine_couplings_MHz": [{"atom": "N32", "isotope": "N-14", "isotropic": 17.9, "principal_values": [-1.7, -1.6, 56.9]}, {"atom": "N31", "isotope": "N-14", "isotropic": 16.0, "principal_values": [-3.0, -2.7, 53.7]}, {"atom": "N61", "isotope": "N-14", "isotropic": 4.2, "principal_values": [2.7, 3.0, 6.9]}, {"atom": "N1", "isotope": "N-14", "isotropic": 1.0, "principal_values": [-2.0, -0.9, 5.8]}], "localised_orbitals": [{"eV": 0.86, "spin": "up", "filling": 1.0, "share_on_the_near_atoms": 0.67, "largest_shares": {"N61": 0.42, "N37": 0.09, "N1": 0.07}}, {"eV": 1.04, "spin": "down", "filling": 1.0, "share_on_the_near_atoms": 0.76, "largest_shares": {"N61": 0.37, "N1": 0.21, "N37": 0.07}}, {"eV": 1.27, "spin": "up", "filling": 1.0, "share_on_the_near_atoms": 0.81, "largest_shares": {"N37": 0.5, "N61": 0.15}}, {"eV": 1.36, "spin": "down", "filling": 1.0, "share_on_the_near_atoms": 0.81, "largest_shares": {"N37": 0.47, "N61": 0.16, "N1": 0.07}}, {"eV": 2.6, "spin": "down", "filling": 0.0, "share_on_the_near_atoms": 0.84, "largest_shares": {"N31": 0.43, "N32": 0.2, "N1": 0.08}}, {"eV": 2.78, "spin": "down", "filling": 0.0, "share_on_the_near_atoms": 0.83, "largest_shares": {"N32": 0.49, "N31": 0.23}}], "included_correction_for_periodic_images_eV": 0.11, "near_atoms_angstrom": {"N61": [0.04, 0.03, 2.1], "N37": [-0.41, -2.06, -0.66], "N32": [2.08, 0.57, -0.61], "N31": [-1.56, 1.53, -0.78], "N1": [-0.08, -0.02, -2.92], "Ga17": [1.65, 0.44, -2.48], "Al22": [-0.41, -1.75, -2.43], "Ga60": [-2.11, -2.26, 0.01], "Ga82": [-0.39, -1.73, 2.58], "Ga76": [-1.26, 1.26, 2.62], "Ga54": [-3.09, 0.76, 0.05], "Al16": [-1.31, 1.26, -2.63], "Al51": [0.87, -3.08, 0.07], "Ga77": [1.75, 0.5, 2.65], "Ga49": [2.22, 2.34, 0.11], "Ga47": [-0.87, 3.11, 0.07], "Ga57": [3.12, -0.85, 0.16]}}, "change of HSE06's formation energy in a cell of twice the area, eV": 0.02, "higher_forms_without_the_electronic_search": {"r²SCAN": [{"eV_higher": 0.54, "net_spin_moment_mu_B": 0}, {"eV_higher": 2.22, "net_spin_moment_mu_B": 0, "new_bonds_angstrom": {"N37–Ga82": 2.05, "N61–N97": 1.71}, "broken_bonds_angstrom": {"Ga82–N97": 2.78}}]}}, {"charge": "−2", "formation_energy_eV": {"HSE06": 11.16, "HISS": 12.19, "r²SCAN": 9.89}, "in_HSE06": {"net_spin_moment_mu_B": 1, "atoms": [{"atom": "N32", "bonds_angstrom": {"Ga17": 1.902, "Ga57": 1.919, "Ga49": 1.92}, "bond_angles_degrees": [118.5, 119.8, 120.7], "iao_charge": -0.58, "iao_charge_in_the_clean_stack": -0.87}, {"atom": "N37", "bonds_angstrom": {"Al51": 1.856, "Ga60": 1.906, "Al22": 1.934, "Ga17": 1.985}, "bond_angles_degrees": [83.7, 109.2, 111.9, 113.9, 116.3, 118.3], "iao_charge": -0.99, "iao_charge_in_the_clean_stack": -0.98}, {"atom": "N61", "bonds_angstrom": {"Ga77": 1.891, "Ga82": 1.891, "Ga76": 1.892}, "bond_angles_degrees": [110.4, 110.7, 111.5], "iao_charge": -0.88, "iao_charge_in_the_clean_stack": -0.85}, {"atom": "N31", "bonds_angstrom": {"Ga54": 1.898, "Ga47": 1.905, "Al16": 1.925, "Ga17": 1.983}, "bond_angles_degrees": [84.9, 111.5, 112.0, 114.3, 115.1, 116.4], "iao_charge": -0.93, "iao_charge_in_the_clean_stack": -0.91}, {"atom": "N4", "bonds_angstrom": {"Si188": 1.667, "Ga18": 1.87, "Ga20": 1.896}, "bond_angles_degrees": [111.4, 111.5, 114.6], "iao_charge": -0.99, "iao_charge_in_the_clean_stack": -0.91}, {"atom": "Ga17", "bonds_angstrom": {"N32": 1.902, "N1": 1.962, "N31": 1.983, "N37": 1.985}, "bond_angles_degrees": [88.5, 89.6, 109.5, 116.1, 118.3, 122.7], "iao_charge": 0.88, "iao_charge_in_the_clean_stack": 0.85}, {"atom": "N12", "bonds_angstrom": {"Si196": 1.678, "Ga24": 1.842, "Ga19": 1.908}, "bond_angles_degrees": [110.7, 114.6, 117.4], "iao_charge": -0.99, "iao_charge_in_the_clean_stack": -0.9}], "distances_across_the_defect_angstrom": {"N32–N61": 2.94, "N32–N37": 3.3, "N37–N61": 3.32, "N32–N31": 3.33, "N61–N31": 3.34, "N37–N31": 3.48}, "new_bonds_angstrom": {"Ga17–N31": 1.98, "Ga17–N37": 1.99}, "broken_bonds_angstrom": {"N4–Ga17": 3.93, "N12–Ga17": 4.11}, "largest_move_of_a_host_atom_angstrom": {"within 5 Å": 2.47, "beyond": 0.28}, "hirshfeld_spins": {"N32": 0.73}, "hyperfine_couplings_MHz": [{"atom": "N32", "isotope": "N-14", "isotropic": 32.8, "principal_values": [-6.1, -6.0, 110.5]}, {"atom": "Ga49", "isotope": "Ga-69", "isotropic": -100.8, "principal_values": [-104.1, -101.0, -97.4]}, {"atom": "Ga57", "isotope": "Ga-69", "isotropic": -100.8, "principal_values": [-103.8, -101.4, -97.2]}, {"atom": "N61", "isotope": "N-14", "isotropic": 12.8, "principal_values": [9.3, 9.3, 19.9]}], "localised_orbitals": [{"eV": 0.67, "spin": "up", "filling": 1.0, "share_on_the_near_atoms": 0.48, "largest_shares": {"N61": 0.2, "N1": 0.12, "N32": 0.07, "N4": 0.05}}, {"eV": 3.21, "spin": "down", "filling": 0.0, "share_on_the_near_atoms": 0.85, "largest_shares": {"N32": 0.66}}], "included_correction_for_periodic_images_eV": 0.36, "near_atoms_angstrom": {"Ga17": [0.02, 0.02, -0.71], "N32": [1.8, 0.52, -0.28], "N61": [0.03, 0.03, 2.02], "N37": [-0.39, -1.92, -0.63], "N31": [-1.4, 1.41, -0.66], "N1": [-0.19, -0.04, -2.66], "Ga60": [-2.16, -2.25, 0.01], "Ga82": [-0.39, -1.72, 2.59], "Al22": [-0.43, -1.78, -2.56], "Ga76": [-1.26, 1.28, 2.6], "Ga54": [-3.06, 0.81, 0.03], "Al51": [0.89, -3.06, 0.09], "Al16": [-1.34, 1.3, -2.58], "Ga77": [1.75, 0.52, 2.62], "Ga57": [3.12, -0.8, 0.13], "Ga47": [-0.89, 3.1, 0.06], "Ga49": [2.21, 2.37, 0.08], "N4": [2.14, 2.37, -3.03], "Ga24": [2.65, -2.56, -2.42], "Ga18": [0.9, 3.64, -2.46], "N12": [3.18, -0.96, -3.15], "Ga20": [3.93, 2.72, -2.5], "Ga19": [4.79, -0.18, -2.5], "Si188": [2.03, 2.11, -4.67], "Si196": [3.13, -0.9, -4.83]}}, "change of HSE06's formation energy in a cell of twice the area, eV": 0.08, "higher_forms_without_the_electronic_search": {"HSE06": [{"eV_higher": 0.21, "net_spin_moment_mu_B": 1}], "r²SCAN": [{"eV_higher": 0.15, "net_spin_moment_mu_B": 1}, {"eV_higher": 0.19, "net_spin_moment_mu_B": 1}]}}, {"charge": "−3", "formation_energy_eV": {"HSE06": 13.77, "HISS": 15.27, "r²SCAN": 12.0}, "in_HSE06": {"net_spin_moment_mu_B": 0, "atoms": [{"atom": "N32", "bonds_angstrom": {"Ga17": 1.838, "Ga57": 1.838, "Ga49": 1.844}, "bond_angles_degrees": [119.1, 120.4, 120.5], "iao_charge": -0.92, "iao_charge_in_the_clean_stack": -0.87}, {"atom": "N37", "bonds_angstrom": {"Al51": 1.854, "Ga60": 1.901, "Al22": 1.924, "Ga17": 2.032}, "bond_angles_degrees": [82.6, 109.0, 113.1, 115.1, 116.4, 117.3], "iao_charge": -1.0, "iao_charge_in_the_clean_stack": -0.98}, {"atom": "N61", "bonds_angstrom": {"Ga76": 1.851, "Ga82": 1.851, "Ga77": 1.868}, "bond_angles_degrees": [113.8, 114.4, 116.6], "iao_charge": -0.92, "iao_charge_in_the_clean_stack": -0.85}, {"atom": "N31", "bonds_angstrom": {"Ga54": 1.896, "Ga47": 1.902, "Al16": 1.912, "Ga17": 2.032}, "bond_angles_degrees": [83.8, 111.1, 111.2, 114.7, 115.8, 117.8], "iao_charge": -0.93, "iao_charge_in_the_clean_stack": -0.91}, {"atom": "N4", "bonds_angstrom": {"Si188": 1.658, "Ga18": 1.867, "Ga20": 1.894}, "bond_angles_degrees": [112.5, 112.6, 114.5], "iao_charge": -0.99, "iao_charge_in_the_clean_stack": -0.91}, {"atom": "Ga17", "bonds_angstrom": {"N32": 1.838, "N1": 1.965, "N31": 2.032, "N37": 2.032}, "bond_angles_degrees": [87.6, 88.9, 116.7, 116.9, 119.0, 120.1], "iao_charge": 0.89, "iao_charge_in_the_clean_stack": 0.85}, {"atom": "N12", "bonds_angstrom": {"Si196": 1.669, "Ga24": 1.842, "Ga19": 1.909}, "bond_angles_degrees": [111.5, 115.6, 117.1], "iao_charge": -0.99, "iao_charge_in_the_clean_stack": -0.9}], "distances_across_the_defect_angstrom": {"N32–N61": 3.01, "N32–N37": 3.3, "N32–N31": 3.34, "N37–N61": 3.41, "N61–N31": 3.42, "N37–N31": 3.46}, "new_bonds_angstrom": {"Ga17–N31": 2.03, "Ga17–N37": 2.03}, "broken_bonds_angstrom": {"N4–Ga17": 3.81, "N12–Ga17": 3.99}, "largest_move_of_a_host_atom_angstrom": {"within 5 Å": 2.32, "beyond": 0.43}, "localised_orbitals": [{"eV": 1.57, "spin": "both", "filling": 1.0, "share_on_the_near_atoms": 0.73, "largest_shares": {"N61": 0.3, "N1": 0.23}}, {"eV": 1.99, "spin": "both", "filling": 1.0, "share_on_the_near_atoms": 0.82, "largest_shares": {"N1": 0.61}}, {"eV": 2.12, "spin": "both", "filling": 1.0, "share_on_the_near_atoms": 0.8, "largest_shares": {"N32": 0.49, "N61": 0.14}}], "included_correction_for_periodic_images_eV": 0.88, "near_atoms_angstrom": {"Ga17": [0.14, 0.05, -0.79], "N32": [1.81, 0.52, -0.18], "N37": [-0.37, -1.91, -0.65], "N31": [-1.37, 1.41, -0.67], "N61": [-0.02, 0.02, 2.15], "N1": [-0.2, -0.04, -2.73], "Ga77": [1.75, 0.52, 2.47], "Ga60": [-2.13, -2.23, 0.01], "Ga54": [-3.03, 0.81, 0.03], "Al22": [-0.43, -1.78, -2.57], "Ga82": [-0.4, -1.74, 2.62], "Al51": [0.9, -3.04, 0.09], "Al16": [-1.34, 1.29, -2.58], "Ga57": [3.09, -0.76, 0.11], "Ga49": [2.2, 2.31, 0.07], "Ga76": [-1.28, 1.29, 2.63], "Ga47": [-0.87, 3.09, 0.06], "Ga24": [2.65, -2.56, -2.41], "N4": [2.15, 2.39, -3.05], "Ga18": [0.91, 3.65, -2.45], "N12": [3.19, -0.97, -3.16], "Ga20": [3.93, 2.71, -2.49], "Ga19": [4.79, -0.18, -2.48], "Si188": [2.03, 2.11, -4.68], "Si196": [3.13, -0.9, -4.83]}}, "change of HSE06's formation energy in a cell of twice the area, eV": 0.17, "higher_forms_without_the_electronic_search": {"HSE06": [{"eV_higher": 0.15, "net_spin_moment_mu_B": 0}], "r²SCAN": [{"eV_higher": 0.09, "net_spin_moment_mu_B": 0}]}}], "charges_tried_and_not_held": {"r²SCAN": {"+4": "a hole lay in the stack's own filled states, wholly or in part"}}, "agreement_of_the_functionals": {"formation_energies_of_one_sign": "8 of 8"}, "run_times": ["r²SCAN relaxation in our DFT code, 70 runs (291 to 292 atoms): 58 to 1,665 s each on 16 vCPUs (AMD EPYC, AMD EPYC 9755, Intel Xeon, Intel Xeon 6975P-C, Intel Xeon Platinum 8259CL).", "search of the defect's forms with the learned potential PET-MAD, 2 runs (291 atoms): 432 to 549 s each on 16 vCPUs (AMD EPYC).", "r²SCAN single point with a search for lower states in our DFT code, 10 runs (291 to 292 atoms): 137 to 5,071 s each on 16 vCPUs (AMD EPYC, AMD EPYC 9755, Intel Xeon, Intel Xeon 6975P-C).", "r²SCAN rough single points on the proposed forms in our DFT code, 6 runs (291 atoms): 113 to 272 s each on 16 vCPUs (AMD EPYC, AMD EPYC 9755, Intel Xeon 6975P-C).", "relaxations with a learned potential, and not DFT, 14 runs (291 atoms): 8 to 20 s each on one shared H100.", "HSE06 relaxation in our DFT code, 4 runs (291 to 292 atoms): 342 to 1,028 s each on 16 vCPUs (AMD EPYC, AMD EPYC 9755).", "HSE06 single point with a search for lower states in our DFT code (292 atoms): 37 s on one H200.", "HSE06 relaxation in our DFT code, 8 runs (291 atoms): 553 to 943 s each on 32 vCPUs (AMD EPYC, AMD EPYC 9755, Intel Xeon).", "HSE06 relaxation in our DFT code, 10 runs (291 to 583 atoms): 33 to 103 s each on one H100.", "HSE06 single point with a search for lower states in our DFT code, 6 runs (291 atoms): 37 to 107 s each on one H100.", "HSE06 single point with a search for lower states in our DFT code, 14 runs (291 atoms): 722 to 6,050 s each on 32 vCPUs (AMD EPYC, Intel Xeon).", "HISS single point with a search for lower states in our DFT code, 8 runs (291 atoms): 669 to 3,082 s each on 32 vCPUs (AMD EPYC, Intel Xeon).", "HISS single point with a search for lower states in our DFT code (292 atoms): 59 s on one H200.", "TASK single point with a search for lower states in our DFT code, 9 runs (291 to 292 atoms): 134 to 2,714 s each on 16 vCPUs (AMD EPYC, Intel Xeon).", "HSE06 relaxation in our DFT code (584 atoms): 32 s on one H200."]}